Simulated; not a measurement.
{"formula": "Fe3Al", "space_group": "Immm", "property": "electric field gradients and quadrupole couplings", "method": {"name": "r²SCAN", "program": "dft", "known_error": "In our tests on 74 crystals, none a known magnet or with a U, 83 quadrupole couplings lay typically 10% from the measured ones, but small ones can be far off, and in four salts with nearly degenerate d orbitals Fe's Mössbauer splittings were mostly 1.6 to 3 times too large."}, "notes": ["The gradients are for atoms at rest. Vzz is the tensor's principal value of largest size. A coupling is the size of eQVzz/h, for the isotope's tabulated quadrupole moment Q (Stone, IAEA, INDC(NDS)-0833, 2021). A site's number counts its element's sites in the structure's order.", "The gradients are those of the magnetic state, whose order, uneven filling of the orbitals or slight distortion can give a site a gradient or an asymmetry that the structure's symmetry forbids. Where it makes a site's atoms differ, the largest is given. An NQR line leaves out the hyperfine field of that order, which would split it.", "The remaining notes are on the crystal's structure and ground state.", "r²SCAN puts the magnetic metals Cr, Fe and Co too low in energy beside many of their compounds, so one that has been made can seem unstable, most of all where that element is among its competing phases.", "r²SCAN can give a metal moments that are too large, or that the real one lacks, and can choose the wrong order."], "caution": "Some of these results are doubtful; see the notes after them.", "values": {"sites": {"Fe1": {"Vzz_1e21_V_per_m2": -5.83, "asymmetry": 0.44}, "Fe2": {"Vzz_1e21_V_per_m2": 2.34, "asymmetry": 0.12}, "Al": {"Vzz_1e21_V_per_m2": 1.03, "asymmetry": 0.25, "Vzz_axis": "along a", "isotope": "27Al", "quadrupole_coupling_size_MHz": 3.64, "highest_NQR_line_MHz": 1.08}}}, "structure": {"cell": {"a": 3.018, "b": 4.052, "c": 7.977}, "sites": [["Fe", "2a", 0, 0, 0], ["Fe", "4j", 0.5, 0, 0.2405], ["Al", "2c", 0.5, 0.5, 0]], "relaxed_in": "r²SCAN", "starting_structure": "a calculated one from the Alexandria database"}, "ground_state": {"method": "r²SCAN", "program": "dft", "energy_above_hull_meV_per_atom": 19, "magnetic_order": "ferromagnetic"}, "notes_on_the_results": {"notes": ["By Löwdin's projections, Al's p orbital along the axis of Vzz holds 0.83 electrons, and the two across it 0.98 each on average. These counts move charge from anions to cations, so they compare only between sites with like neighbours, and to about 0.03 electron. In our tests an imbalance of under 0.2 electron followed the gradient poorly.", "At Fe1 and Fe2, a coarser mesh of k-points may change the gradient by up to a quarter, or by 0.04 × 10²¹ V/m² where it is small.", "The remaining notes are on the crystal's structure and ground state.", "The crystal lies 19 meV per atom above another structure of this formula, one from our own calculations in space group R-3m."]}, "run_times": {"this_property": ["r²SCAN single point with electric field gradients, 2 runs (4 atoms, spin-polarised): 49 s (8,192 k-points) and 1.9 min (21,296 k-points) on 16 vCPUs (AMD EPYC).", "r²SCAN single point (4 atoms, 4,320 k-points, spin-polarised): 38 s on 16 vCPUs (AMD EPYC).", "Together these used 54 vCPU-minutes."]}}